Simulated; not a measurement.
{"formula": "YPd6Au6", "space_group": "Immm", "property": "electric field gradients and quadrupole couplings", "method": {"name": "r²SCAN", "program": "our DFT code", "known_error": "These runs use's own PAW data, which differ from the ground state's."}, "notes": ["The gradients are for atoms at rest. Vzz is the tensor's principal value of largest size. A coupling is the size of eQVzz/h, for the isotope's tabulated quadrupole moment Q (Stone, IAEA, INDC(NDS)-0833, 2021). A site's number counts its element's sites in the structure's order.", "Spin–orbit coupling is left out, which can move the gradients at and beside Au. In our tests it moved some heavy elements' by next to nothing, and Bi's in Bi₂Se₃ by over half."], "caution": "Some of these results are doubtful; see the notes after them.", "structure": {"cell": {"a": 5.4, "b": 9.128, "c": 9.291}, "sites": [["Y", "2a", 0, 0, 0], ["Pd", "4h", 0, 0.2603, 0.5], ["Pd", "8k", 0.25, 0.25, 0.25], ["Au", "4g", 0, 0.3289, 0], ["Au", "4i", 0, 0, 0.3408], ["Au", "4j", 0.5, 0, 0.1826]], "relaxed_in": "r²SCAN", "starting_structure": "a calculated one from the Alexandria database"}, "values": {"sites": {"Y": {"Vzz_1e21_V_per_m2": -0.73, "asymmetry": 0.07}, "Pd1": {"Vzz_1e21_V_per_m2": 2.99, "asymmetry": 0.72, "isotope": "105Pd", "quadrupole_coupling_size_MHz": 47.7, "highest_NQR_line_MHz": 13.2}, "Pd2": {"Vzz_1e21_V_per_m2": 4.36, "asymmetry": 0.56, "isotope": "105Pd", "quadrupole_coupling_size_MHz": 69.6, "highest_NQR_line_MHz": 19.8}, "Au1": {"Vzz_1e21_V_per_m2": 23.7, "asymmetry": 0.02, "Vzz_axis": "along b (towards a neighbouring Y)", "isotope": "197Au", "quadrupole_coupling_size_MHz": 314, "highest_NQR_line_MHz": 157}, "Au2": {"Vzz_1e21_V_per_m2": -17.2, "asymmetry": 0.36, "Vzz_axis": "along b", "isotope": "197Au", "quadrupole_coupling_size_MHz": 228, "highest_NQR_line_MHz": 116}, "Au3": {"Vzz_1e21_V_per_m2": -20.8, "asymmetry": 0.08, "Vzz_axis": "along b", "isotope": "197Au", "quadrupole_coupling_size_MHz": 275, "highest_NQR_line_MHz": 138}}}, "ground_state": {"method": "r²SCAN", "program": "our DFT code", "energy_above_hull_meV_per_atom": 72, "magnetic_order": "none"}, "notes_on_the_results": {"notes": ["By Löwdin's projections in our DFT code, Au1's d orbitals hold 9.73 electrons, and dxy + dx²−y² − (dxz + dyz)/2 − dz² is −0.01, with z along the axis of Vzz; Au2's d orbitals hold 9.74 electrons, and dxy + dx²−y² − (dxz + dyz)/2 − dz² is +0.05, with z along the axis of Vzz; Au3's d orbitals hold 9.72 electrons, and dxy + dx²−y² − (dxz + dyz)/2 − dz² is +0.03, with z along the axis of Vzz. These counts move charge from anions to cations, so they compare only between sites with like neighbours, and to about 0.03 electron. A positive imbalance makes Vzz more positive, but uneven p orbitals, which aren't counted, often outweigh it.", "The gradient at Pd1 and Pd2 is what is left of large parts that cancel. In our repeats of gradients over 0.3 × 10²¹ V/m² that passed our other checks, our DFT code's and VASP's sizes differed by over a quarter at 3 of 36 sites of Pd.", "The gradient at Au1, Au2 and Au3 is less sure than the known error says. Those of linear gold(I) were 11 to 38% too small, and those of square-planar gold(III) up to 1.9 mm/s off, most of all where the measured one is near zero.", "At Y, Pd1 and Pd2, a coarser mesh of k-points may change the gradient by up to a quarter, or by 0.04 × 10²¹ V/m² where it is small."]}, "run_times": {"this_property": ["Our DFT code, r²SCAN single point with electric field gradients (13 atoms, 864 k-points): 1.7 min on 4 vCPUs (Intel Xeon).", "Our DFT code, r²SCAN single point with electric field gradients on a coarser k-mesh as a check (13 atoms, 384 k-points): 2.5 min on 4 vCPUs (Intel Xeon).", "Our DFT code, r²SCAN single point (13 atoms, 384 k-points): 26 s on 16 vCPUs (Intel Xeon).", "Together these used 24 vCPU-minutes."]}}